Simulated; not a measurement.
{"formula": "MgAu(SeO3)2", "space_group": "C2/m", "property": "relaxed structure and formation energy", "method": {"name": "r²SCAN", "program": "dft", "known_error": "On oxides and halides in our tests, it missed measured formation enthalpies by 0.07 eV per atom and volumes by 1% on average. Its competing phases and elements may have used any of our builds. Put on one zero, their energies agreed within 0.13 meV per atom in nine of ten, but about one magnetic run in fifty ended in another state."}, "notes": ["A learned potential took the relaxation's first steps, and DFT finished it. No distortion of lower symmetry was looked for, except any that an order of spins or orbitals brings, so the crystal may be unstable against one.", "The values with spin–orbit coupling rest on a further run, with no atom moved and the spins started along c. All the others leave it out.", "The hull is built from a list of measured and predicted phases of these elements, in the same method. Most of those were relaxed by a learned potential and then loosely by DFT, which in a few left the potential's cell as it was.", "In our tests the cohesive energies of 22 transition metals missed by 0.4 eV per atom on average, and a compound carries its elements' errors in proportion.", "A label such as O1 counts that element's sites, in the structure's order.", "Through its 6 O, Mg shares edges with 2 Au, and corners with 6 Se. Through its 4 O, Au shares edges with 2 Mg, and corners with 4 Se. Through its 3 O, Se shares corners with 3 Mg and 2 Au.", "The formation energy is relative to hcp Mg, fcc Au, trigonal Se and O₂ molecules.", "Our list of phases has no other structure of this formula, so none was compared.", "Its gap is called direct or indirect in the zone of the magnetic cell, which is twice as large as the crystal's primitive cell and folds its bands.", "r²SCAN can choose the wrong magnetic order, or give one to a crystal that really has none."], "caution": "Some of these results are doubtful; see the notes after them.", "structure": {"cell": {"a": 8.398, "b": 5.426, "c": 6.55, "beta": 95.06}, "sites": [["Mg", "2a", 0, 0, 0], ["Au", "2c", 0, 0, 0.5], ["Se", "4i", 0.3512, 0, 0.2734], ["O", "4i", 0.2414, 0, 0.0545], ["O", "8j", 0.0164, 0.2557, 0.7536]], "relaxed_in": "r²SCAN", "before_relaxation": {"source": "a calculated one from the Open Quantum Materials Database", "space_group": "C2/m", "cell": {"a": 8.072, "b": 5.448, "c": 6.605, "beta": 94.08}, "sites": [["Mg", "2a", 0, 0, 0], ["Au", "2c", 0, 0, 0.5], ["Se", "4i", 0.3515, 0, 0.269], ["O", "4i", 0.2491, 0, 0.0419], ["O", "8j", 0.0064, 0.2549, 0.752]]}}, "values": {"formation_energy_eV_per_atom": -1.059, "energy_above_hull_meV_per_atom": 103, "cohesive_energy_eV_per_atom": 3.78, "band_gap_eV": 0.99, "gap_is_direct": false, "least_direct_gap_eV": 1.05, "density_g_per_cm3": 5.31, "volume_Å3_per_atom": 14.86, "magnetic_order": "antiferromagnetic", "kind_of_order_is_decided_in_this_method": true, "net_moment_μB_per_formula_unit": 0.0, "formation_energy_with_spin_orbit_eV_per_atom": -1.057, "band_gap_with_spin_orbit_eV": 0.96, "dimensions_of_bonding": 3, "is_polar": false, "nearest_neighbours_Å": {"Se–O": 1.64, "Mg–O": 2.03, "Au–O": 2.16}, "neighbours": {"Mg": "6 O (2 at 2.03 and 4 at 2.14 Å) [MgO₆ octahedron, angles 81 to 99°]", "Au": "4 O at 2.16 Å [AuO₄ square, angles 80 to 100°]", "Se": "3 O (1 at 1.64 and 2 at 1.75 Å) [SeO₃ trigonal pyramid]", "O1": "1 Se at 1.64 Å and 1 Mg at 2.03 Å", "O2": "1 Se at 1.75 Å, 1 Mg at 2.14 Å and 1 Au at 2.16 Å"}, "shortest_distances_of_other_pairs_Å": {"Mg–Au": 3.28}, "lowest_mixture_of_other_formulas": [{"formula": "MgSeO4", "space_group": "Cmcm", "share_of_atoms": 0.343, "formation_energy_eV_per_atom": -1.567, "structure_is_from": "the Materials Project"}, {"formula": "MgSe2O5", "space_group": "Pbcn", "share_of_atoms": 0.343, "formation_energy_eV_per_atom": -1.415, "structure_is_from": "the Materials Project"}, {"formula": "Au2(Se2O5)(SeO3)2", "space_group": "C2/c", "share_of_atoms": 0.243, "formation_energy_eV_per_atom": -0.575, "structure_is_from": "the Materials Project"}, {"formula": "Au", "share_of_atoms": 0.071}], "energy_above_that_mixture_meV_per_atom": 103}, "notes_on_the_results": {"notes": ["Without a U, the gap in r²SCAN of a compound with moments on an open d shell can be several times too narrow."]}, "run_times": {"relaxation_and_ground_state": ["The learned potential PET-MAD, first guess at the structure, which DFT may not use (10 atoms): 14 s on 4 vCPUs (AMD EPYC).", "r²SCAN single point, 5 runs (10 atoms): from 8 s (144 k-points, light settings) to 14 s (144 k-points, spin-polarised, light settings) on 4 vCPUs (AMD EPYC), summing to 55 s.", "r²SCAN single point, 8 runs (spin-polarised): from 8 s (20 atoms, 72 k-points, light settings) to 24 s (20 atoms, 140 k-points) on 16 vCPUs (AMD EPYC), summing to 93 s.", "r²SCAN relaxation, 2 runs (spin-polarised): 14 s (10 atoms, 144 k-points, 8 steps) and 18 s (20 atoms, 36 k-points, 7 steps) on 16 vCPUs (AMD EPYC).", "r²SCAN single point with band energies, 3 runs (20 atoms, spin-polarised): from 9 s (24 k-points, bands at 13 k-points) to 35 s (140 k-points, bands at 113 k-points) on 16 vCPUs (AMD EPYC), summing to 78 s.", "r²SCAN+SOC single point with band energies (20 atoms, 24 k-points, bands at 13 k-points): 26 s on 16 vCPUs (AMD EPYC).", "Together these used 66 vCPU-minutes."]}}